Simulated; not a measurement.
{"material": "VPd₂ on O-terminated diamond(001)", "family": "contacts to diamond", "design": {"semiconductor": "diamond", "face": "(001)", "contact": "VPd2", "termination": "O"}, "name": "VPd₂ on O-terminated diamond(001)", "semiconductor": "diamond", "semiconductor_face": "(001)", "contact": "VPd2", "contact_structure": "relaxed from COD 1523676", "contact_space_group": "Immm", "spin": "none, so any magnetic order is left out", "terminating_element": "O", "segregated_element": null, "method": "Periodic cells of alternating semiconductor and contact, each with two interfaces and its own orientation of the contact, which takes the strain. The learned potential PET-MAD chose each cell's endings and arrangement. Our DFT code then relaxed all but the semiconductor's middle in r²SCAN (PAW, 480 eV). A barrier joins r²SCAN's Fermi level to the bulk's HSE06 band edges through the electrostatic potential in that middle, with spin–orbit coupling in the valence edge. It and the interface energy are means of the cell's two interfaces. The interface energy is against the bulk semiconductor and the strained contact, whose strain energy is the learned potential's, at the chemical potentials given, which are in the middle of any range that is left free, and against the pure element for any added atoms. That with no reservoir has each cell at the potentials that favour it least, of those that the two crystals allow. A relaxation has settled once its forces are under 0.12 eV/Å and the next step promises under 0.03 eV, or once they are under 0.35 eV/Å and two steps have gained under 0.03 eV.", "check_against_measurements": {"summary": "This method failed its comparison with measurements on such contacts. Against published hole barriers of 38 contacts on bare or terminated diamond, it was 0.62 eV off (root mean square), and 0.31 eV too high on average. The difference between two contacts or terminations was 0.66 eV off, which ties with the 0.67 eV of predicting none. Compounds and interface energies are unchecked. That comparison came before terminated faces were made to keep their order, and a rerun of most of those cases was no better. The calculated gap is 5.30 eV, against a measured 5.47 (as quoted by Baumann and Nemanich, Journal of Applied Physics 83, 2072, 1998). So these values are this method's, and aren't known to be a real contact's.", "properties": {}}, "notes": ["with one cell, the barrier is that of the arrangement found, and another search could give a different one", "the interface energy includes the added atoms' binding, against their own gas or crystal, so it can be negative", "every interface is clean and at 0 K; the search lets the outer 3 to 4 Å of each crystal mix, which for a reactive metal can take up most or all of the contact, as that may be only 11 Å thick", "the search is short and can miss the lowest arrangement, and the barriers have no image lowering or band bending", "the k-mesh is shifted to leave out the zone's centre, so states at a band's very edge aren't sampled; a negative barrier means that the Fermi level lies in the band, and its size is rough", "VASP supplied the band edges' small steps from the k-mesh to the true extrema, and the spin–orbit shift", "each face has one terminating atom for each of its outer atoms, and the search favoured arrangements that keep that layer on it under the contact"], "electron_barrier_eV": 3.06, "hole_barrier_eV": 2.24, "hse06_band_gap_eV": 5.3, "interface_energy_J_per_m2": -2.74, "interface_energy_with_no_reservoir_J_per_m2": -2.47, "values_are": "means over the cells", "cells_without_a_result": 0, "barrier_standard_error_eV": 0.52, "barrier_standard_error_is": "from the 0.52 eV by which such a contact's cells usually scatter", "chemical_potentials_against_the_elements_eV": {"C": 0.0, "V": -0.42, "Pd": -0.21}, "cells": [{"contact_face": "(011)", "contact_strains_percent": [6.3, -3.3], "area_angstrom2": 38.0, "formula": "C126O12Pd24V15", "electron_barrier_eV": 3.06, "hole_barrier_eV": 2.24, "interface_energy_J_per_m2": -2.74, "rough_electron_barriers_at_the_semiconductors_upper_and_lower_faces_from_the_field_in_its_middle_eV": [3.29, 2.82], "k_mesh": [6, 4, 1], "largest_force_eV_per_angstrom": 0.261, "relaxation_settled": true, "thickest_mixed_layer_angstrom": 0.0, "contact_atoms": 39, "contact_atoms_over_3.6_angstrom_from_the_semiconductors": 33, "structure_from_the_learned_potential": {"lattice_angstrom": [[-5.035, 0.0, 0.0], [-2.518, -7.553, 0.0], [1.151, -0.988, 36.282]], "species": ["Pd", "Pd", "Pd", "Pd", "Pd", "Pd", "V", "V", "V", "O", "O", "O", "O", "O", "O", "C", "C", "C", "C", "C", "C", "C", "C", "C", "C", "C", "C", "C", "C", "C", "C", "C", "C", "C", "C", "C", "C", "C", "C", "C", "C", "C", "C", "C", "C", "C", "C", "C", "C", "C", "C", "C", "C", "C", "C", "C", "C", "C", "C", "C", "C", "C", "C", "C", "C", "C", "C", "C", "C", "C", "C", "C", "C", "C", "C", "C", "C", "C", "C", "C", "C", "C", "C", "C", "C", "C", "C", "C", "C", "C", "C", "C", "C", "C", "C", "C", "C", "C", "C", "C", "C", "C", "C", "C", "C", "C", "C", "C", "C", "C", "C", "C", "C", "C", "C", "C", "C", "C", "C", "C", "C", "C", "C", "C", "C", "C", "C", "C", "C", "C", "C", "C", "C", "C", "C", "C", "C", "C", "C", "C", "C", "O", "O", "O", "O", "O", "O", "V", "V", "V", "Pd", "Pd", "Pd", "Pd", "Pd", "Pd", "V", "V", "V", "Pd", "Pd", "Pd", "Pd", "Pd", "Pd", "V", "V", "V", "Pd", "Pd", "Pd", "Pd", "Pd", "Pd", "V", "V", "V"], "cartesian_positions_angstrom": [[-2.203, -2.09, -12.729], [-3.919, -7.061, -12.726], [-3.089, -4.614, -12.695], [-3.915, -0.244, -11.637], [-4.759, -2.77, -11.615], [-5.759, -5.241, -11.545], [-1.161, -0.808, -10.753], [-2.227, -3.427, -10.492], [-3.785, -5.082, -9.96], [-3.746, -7.084, -9.382], [-3.728, -3.206, -9.221], [-1.355, -1.964, -9.22], [-3.794, -1.056, -8.781], [-6.249, -4.048, -8.746], [-6.293, -6.306, -8.754], [-3.765, -2.382, -8.117], [-1.256, -2.634, -8.074], [-3.777, -6.999, -7.961], [-6.291, -7.487, -7.939], [-6.297, -5.157, -7.905], [-3.778, -5.427, -7.878], [-5.026, -2.512, -7.211], [-2.512, -2.527, -7.188], [-5.023, -7.491, -7.114], [-2.524, -7.474, -7.115], [-5.028, -5.094, -7.063], [-2.53, -5.089, -7.064], [-5.065, -1.237, -6.29], [-2.481, -1.248, -6.278], [-5.018, -3.778, -6.269], [-2.541, -3.783, -6.257], [-5.053, -6.302, -6.15], [-2.497, -6.296, -6.144], [-3.78, -1.255, -5.387], [-1.252, -1.266, -5.355], [-1.26, -3.778, -5.366], [-3.78, -3.764, -5.351], [-3.777, -6.295, -5.293], [-6.29, -6.304, -5.283], [-1.258, -2.528, -4.465], [-3.775, -2.506, -4.466], [-1.258, -0.003, -4.444], [-3.778, -0.011, -4.441], [-3.779, -5.027, -4.441], [-6.292, -5.035, -4.439], [-5.036, -5.036, -3.561], [-5.036, -2.518, -3.561], [-2.518, -5.036, -3.561], [-2.518, -2.518, -3.561], [-2.518, 0.0, -3.561], [0.0, 0.0, -3.561], [-5.036, -3.777, -2.67], [-5.036, -1.259, -2.67], [-2.518, -3.777, -2.67], [-2.518, -1.259, -2.67], [-5.036, -6.294, -2.67], [-2.518, -6.294, -2.67], [-3.777, -6.294, -1.78], [-3.777, -3.777, -1.78], [-6.294, -6.294, -1.78], [-6.294, -3.777, -1.78], [-1.259, -1.259, -1.78], [-3.777, -1.259, -1.78], [-3.777, -5.036, -0.89], [-3.777, -2.518, -0.89], [-6.294, -5.036, -0.89], [-1.259, -2.518, -0.89], [-1.259, 0.0, -0.89], [-3.777, 0.0, -0.89], [-2.518, -7.553, 0.0], [-2.518, -5.036, 0.0], [-5.036, -7.553, 0.0], [-5.036, -5.036, 0.0], [-5.036, -2.518, 0.0], [-2.518, -2.518, 0.0], [-2.518, -6.294, 0.89], [-2.518, -3.777, 0.89], [-5.036, -6.294, 0.89], [-5.036, -3.777, 0.89], [-5.036, -1.259, 0.89], [-2.518, -1.259, 0.89], [-3.777, -1.259, 1.78], [-6.294, -6.294, 1.78], [-1.259, -1.259, 1.78], [-3.777, -6.294, 1.78], [-3.777, -3.777, 1.78], [-1.259, -3.777, 1.78], [-6.294, -7.553, 2.67], [-6.294, -5.036, 2.67], [-3.777, -7.553, 2.67], [-3.777, -5.036, 2.67], [-3.777, -2.518, 2.67], [-1.259, -2.518, 2.67], [-2.518, -2.518, 3.561], [-5.036, -7.553, 3.561], [-5.036, -2.518, 3.561], [-2.518, -7.553, 3.561], [-2.518, -5.036, 3.561], [-5.036, -5.036, 3.561], [-5.034, -1.262, 4.45], [-2.516, -3.772, 4.451], [-2.521, -6.292, 4.44], [-5.032, -6.299, 4.453], [-5.031, -3.78, 4.45], [-2.515, -1.255, 4.446], [-3.768, -6.289, 5.342], [-1.257, -1.258, 5.341], [-1.255, -3.774, 5.337], [-3.775, -1.25, 5.333], [-6.303, -6.293, 5.331], [-3.775, -3.77, 5.339], [-1.263, -2.517, 6.231], [-6.301, -5.04, 6.224], [-3.765, -7.549, 6.229], [-3.787, 0.002, 6.227], [-3.766, -5.028, 6.229], [-3.78, -2.505, 6.227], [-5.034, -7.544, 7.07], [-5.035, -5.009, 7.092], [-2.52, -2.532, 7.106], [-5.041, -2.487, 7.126], [-2.514, -5.061, 7.135], [-0.0, -0.0, 7.167], [-5.035, -6.279, 7.931], [-2.518, -1.256, 7.938], [-5.043, -3.7, 7.996], [-2.528, -3.844, 8.004], [-2.526, -6.307, 8.092], [-5.044, -1.253, 8.094], [-6.218, -6.29, 8.902], [-6.302, -3.777, 8.907], [-3.786, -3.765, 8.901], [-3.704, -1.253, 8.907], [-1.346, -1.262, 8.931], [-3.862, -6.292, 8.922], [-5.875, -5.023, 9.704], [-3.368, -2.526, 9.712], [-4.193, -5.015, 9.706], [-5.87, -7.541, 9.714], [-4.22, -7.552, 9.741], [-1.705, -2.539, 9.739], [-3.8, -2.474, 11.03], [-6.184, -4.996, 11.057], [-3.845, -5.012, 11.055], [-6.243, -7.522, 11.064], [-1.356, -2.504, 11.088], [-3.914, -7.549, 11.111], [-4.998, -3.678, 11.952], [-2.641, -1.294, 12.051], [-5.054, -6.242, 12.07], [-2.453, -6.898, 13.493], [-0.732, -1.863, 13.603], [-1.751, -4.36, 13.598], [-4.281, -4.971, 14.341], [-5.017, -7.506, 14.394], [-3.349, -2.448, 14.416], [-4.846, -0.663, 15.708], [-5.695, -3.259, 15.719], [-6.574, -5.8, 15.692], [-2.256, -1.4, 16.759], [-3.111, -3.92, 16.735], [-3.972, -6.422, 16.748], [-4.841, -2.082, 17.906], [-5.696, -4.593, 17.904], [-6.538, -7.112, 17.918], [-1.401, -0.269, 18.996], [-2.229, -2.785, 19.01], [-3.078, -5.271, 18.991], [-3.752, -0.994, 20.221], [-4.597, -3.51, 20.234], [-5.438, -6.02, 20.209], [-1.297, -1.633, 21.234], [-2.15, -4.158, 21.246], [-2.986, -6.66, 21.196], [-5.356, -7.392, 22.414], [-3.673, -2.369, 22.435], [-4.539, -4.92, 22.458]]}, "structure_relaxed_in_r2scan": {"lattice_angstrom": [[-5.035, 0.0, 0.0], [-2.518, -7.553, 0.0], [1.18, -0.969, 36.255]], "species": ["Pd", "Pd", "Pd", "Pd", "Pd", "Pd", "V", "V", "V", "O", "O", "O", "O", "O", "O", "C", "C", "C", "C", "C", "C", "C", "C", "C", "C", "C", "C", "C", "C", "C", "C", "C", "C", "C", "C", "C", "C", "C", "C", "C", "C", "C", "C", "C", "C", "C", "C", "C", "C", "C", "C", "C", "C", "C", "C", "C", "C", "C", "C", "C", "C", "C", "C", "C", "C", "C", "C", "C", "C", "C", "C", "C", "C", "C", "C", "C", "C", "C", "C", "C", "C", "C", "C", "C", "C", "C", "C", "C", "C", "C", "C", "C", "C", "C", "C", "C", "C", "C", "C", "C", "C", "C", "C", "C", "C", "C", "C", "C", "C", "C", "C", "C", "C", "C", "C", "C", "C", "C", "C", "C", "C", "C", "C", "C", "C", "C", "C", "C", "C", "C", "C", "C", "C", "C", "C", "C", "C", "C", "C", "C", "C", "O", "O", "O", "O", "O", "O", "V", "V", "V", "Pd", "Pd", "Pd", "Pd", "Pd", "Pd", "V", "V", "V", "Pd", "Pd", "Pd", "Pd", "Pd", "Pd", "V", "V", "V", "Pd", "Pd", "Pd", "Pd", "Pd", "Pd", "V", "V", "V"], "cartesian_positions_angstrom": [[-2.239, -2.111, -12.709], [-3.96, -7.081, -12.762], [-3.124, -4.648, -12.696], [-3.946, -0.248, -11.7], [-4.776, -2.775, -11.613], [-5.781, -5.267, -11.55], [-1.158, -0.749, -10.782], [-2.242, -3.454, -10.507], [-3.871, -5.076, -9.962], [-3.74, -7.077, -9.378], [-3.732, -3.213, -9.219], [-1.35, -1.969, -9.244], [-3.796, -1.048, -8.769], [-6.258, -4.048, -8.742], [-6.287, -6.293, -8.743], [-3.769, -2.381, -8.128], [-1.256, -2.648, -8.105], [-3.769, -6.995, -7.964], [-6.292, -7.479, -7.936], [-6.3, -5.149, -7.895], [-3.785, -5.431, -7.874], [-5.03, -2.51, -7.218], [-2.515, -2.521, -7.204], [-5.02, -7.484, -7.118], [-2.525, -7.477, -7.111], [-5.029, -5.096, -7.056], [-2.535, -5.093, -7.064], [-5.06, -1.243, -6.286], [-2.486, -1.248, -6.286], [-5.02, -3.778, -6.267], [-2.541, -3.78, -6.265], [-5.059, -6.3, -6.144], [-2.496, -6.294, -6.143], [-3.776, -1.255, -5.383], [-1.257, -1.262, -5.366], [-1.262, -3.768, -5.371], [-3.778, -3.768, -5.358], [-3.777, -6.298, -5.3], [-6.294, -6.3, -5.278], [-1.258, -2.519, -4.464], [-3.778, -2.514, -4.468], [-1.258, -0.003, -4.442], [-3.777, -0.009, -4.439], [-3.777, -5.031, -4.442], [-6.294, -5.025, -4.439], [-5.036, -5.036, -3.561], [-5.036, -2.518, -3.561], [-2.518, -5.036, -3.561], [-2.518, -2.518, -3.561], [-2.518, 0.0, -3.561], [0.0, 0.0, -3.561], [-5.036, -3.777, -2.67], [-5.036, -1.259, -2.67], [-2.518, -3.777, -2.67], [-2.518, -1.259, -2.67], [-5.036, -6.294, -2.67], [-2.518, -6.294, -2.67], [-3.777, -6.294, -1.78], [-3.777, -3.777, -1.78], [-6.294, -6.294, -1.78], [-6.294, -3.777, -1.78], [-1.259, -1.259, -1.78], [-3.777, -1.259, -1.78], [-3.777, -5.036, -0.89], [-3.777, -2.518, -0.89], [-6.294, -5.036, -0.89], [-1.259, -2.518, -0.89], [-1.259, 0.0, -0.89], [-3.777, 0.0, -0.89], [-2.518, -7.553, 0.0], [-2.518, -5.036, 0.0], [-5.036, -7.553, 0.0], [-5.036, -5.036, 0.0], [-5.036, -2.518, 0.0], [-2.518, -2.518, 0.0], [-2.518, -6.294, 0.89], [-2.518, -3.777, 0.89], [-5.036, -6.294, 0.89], [-5.036, -3.777, 0.89], [-5.036, -1.259, 0.89], [-2.518, -1.259, 0.89], [-3.777, -1.259, 1.78], [-6.294, -6.294, 1.78], [-1.259, -1.259, 1.78], [-3.777, -6.294, 1.78], [-3.777, -3.777, 1.78], [-1.259, -3.777, 1.78], [-6.294, -7.553, 2.67], [-6.294, -5.036, 2.67], [-3.777, -7.553, 2.67], [-3.777, -5.036, 2.67], [-3.777, -2.518, 2.67], [-1.259, -2.518, 2.67], [-2.518, -2.518, 3.561], [-5.036, -7.553, 3.561], [-5.036, -2.518, 3.561], [-2.518, -7.553, 3.561], [-2.518, -5.036, 3.561], [-5.036, -5.036, 3.561], [-5.035, -1.261, 4.449], [-2.518, -3.773, 4.451], [-2.518, -6.293, 4.452], [-5.038, -6.297, 4.456], [-5.037, -3.78, 4.451], [-2.52, -1.256, 4.455], [-3.774, -6.298, 5.34], [-1.253, -1.261, 5.34], [-1.26, -3.776, 5.342], [-3.783, -1.255, 5.342], [-6.3, -6.295, 5.344], [-3.777, -3.775, 5.34], [-1.257, -2.516, 6.234], [-6.296, -5.038, 6.234], [-3.766, -7.556, 6.235], [-3.788, 0.001, 6.238], [-3.776, -5.038, 6.227], [-3.78, -2.514, 6.23], [-5.033, -7.55, 7.083], [-5.033, -5.016, 7.108], [-2.518, -2.54, 7.108], [-5.037, -2.488, 7.135], [-2.521, -5.066, 7.131], [-0.003, -0.004, 7.175], [-5.032, -6.288, 7.945], [-2.516, -1.264, 7.942], [-5.037, -3.704, 8.005], [-2.514, -3.85, 8.004], [-2.515, -6.306, 8.093], [-5.039, -1.252, 8.1], [-6.219, -6.294, 8.921], [-6.296, -3.776, 8.915], [-3.774, -3.78, 8.901], [-3.702, -1.262, 8.911], [-1.339, -1.258, 8.935], [-3.846, -6.296, 8.928], [-5.857, -5.02, 9.717], [-3.362, -2.536, 9.717], [-4.193, -5.023, 9.721], [-5.867, -7.552, 9.733], [-4.228, -7.551, 9.757], [-1.696, -2.537, 9.747], [-3.793, -2.488, 11.023], [-6.184, -5.0, 11.062], [-3.842, -5.017, 11.06], [-6.242, -7.516, 11.068], [-1.357, -2.508, 11.085], [-3.925, -7.551, 11.12], [-4.999, -3.67, 11.973], [-2.663, -1.3, 12.107], [-5.052, -6.234, 12.148], [-2.435, -6.913, 13.44], [-0.748, -1.868, 13.588], [-1.764, -4.366, 13.556], [-4.27, -4.986, 14.348], [-4.998, -7.524, 14.415], [-3.357, -2.455, 14.395], [-4.817, -0.66, 15.677], [-5.689, -3.286, 15.67], [-6.572, -5.807, 15.64], [-2.25, -1.412, 16.742], [-3.12, -3.928, 16.72], [-3.969, -6.434, 16.746], [-4.841, -2.081, 17.868], [-5.7, -4.585, 17.859], [-6.544, -7.108, 17.886], [-1.422, -0.286, 18.974], [-2.232, -2.774, 19.001], [-3.065, -5.255, 18.959], [-3.769, -0.984, 20.195], [-4.598, -3.507, 20.194], [-5.454, -6.006, 20.163], [-1.317, -1.629, 21.217], [-2.158, -4.154, 21.237], [-3.001, -6.647, 21.154], [-5.365, -7.331, 22.335], [-3.718, -2.387, 22.391], [-4.564, -4.902, 22.461]]}}], "notes_on_the_results": {"notes": ["the search could add or remove atoms at the chemical potentials given, as if from a reservoir, and the interface energy includes what that gained; had the two crystals been their only source, with pure elements left over, the same cells would give −2.47 J/m², or less if those elements reacted in turn"]}, "run_times": ["structure search with the learned potential PET-MAD, 4 runs (168 to 282 atoms): 958 to 2,001 s each on 16 vCPUs (AMD EPYC).", "r²SCAN relaxation in our DFT code (177 atoms): 731 s on 16 vCPUs (Intel Xeon).", "r²SCAN single point in our DFT code (177 atoms): 1,658 s on 16 vCPUs (Intel Xeon)."]}